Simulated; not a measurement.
{"formula": "Y3ScO6", "space_group": "R-3", "property": "shifts of the vibrations at Γ with pressure", "method": {"name": "harmonic modes at Γ, from force constants by perturbation theory in r²SCAN, in cells with 2% less and more volume, with the shape and atoms relaxed", "program": "The DFT code, with our own scripts for the modes and their slopes", "known_error": "In our tests on 14 insulators without moments, half of 62 measured slopes, all under 10 cm⁻¹ per GPa, were met within 0.4, and nine in ten within 1.1."}, "notes": ["A Grüneisen parameter is −d ln ν/d ln V, and a slope is that times the frequency over the bulk modulus, both at zero pressure and 0 K.", "In our tests, two codes' Grüneisen parameters differed by up to 0.15 for lines above 170 cm⁻¹, and mostly by up to 0.4 for those from 90 to 150, and none under 90 was compared. For a line near 90 cm⁻¹ that pressure softens fast, they were −5.9 and −4.4.", "Polar modes are taken at their transverse frequencies.", "The remaining notes are on the crystal's structure and ground state.", "The gap in r²SCAN is typically 20 to 30% too narrow, by our tests."], "structure": {"cell": {"a": 9.444, "c": 10.956}, "sites": [["Y", "18f", 0.0412, 0.267, 0.2058], ["Sc", "3a", 0, 0, 0], ["Sc", "3b", 0, 0, 0.5], ["O", "18f", 0.0278, 0.1856, 0.8797], ["O", "18f", 0.0274, 0.2092, 0.4033]], "relaxed_in": "r²SCAN", "starting_structure": "a calculated one from the Materials Cloud three-dimensional crystals database, as copied in the data set Massive Atomic Diversity"}, "values": {"highest_mode_slope_cm-1_per_GPa": 5.2, "highest_mode_gruneisen_parameter": 1.26, "least_gruneisen_parameter_of_modes_from_50_cm-1": -0.5, "modes": [{"frequency_cm-1": 108, "symmetry": "Eu", "allowed_in": "infrared", "gruneisen_parameter": -0.5, "slope_cm-1_per_GPa": -0.4, "kinetic_energy_and_motion": "Y 74%, O 18%"}, {"frequency_cm-1": 127, "symmetry": "Au", "allowed_in": "infrared", "gruneisen_parameter": 0.1, "slope_cm-1_per_GPa": 0.1, "kinetic_energy_and_motion": "Y 74%"}, {"frequency_cm-1": 152, "symmetry": "Ag", "allowed_in": "Raman", "gruneisen_parameter": 0.9, "slope_cm-1_per_GPa": 0.9, "kinetic_energy_and_motion": "Y 95%"}, {"frequency_cm-1": 170, "symmetry": "Eu", "allowed_in": "infrared", "gruneisen_parameter": 1.38, "slope_cm-1_per_GPa": 1.5, "kinetic_energy_and_motion": "Y 68%, Sc 25%"}, {"frequency_cm-1": 171, "symmetry": "Eg", "allowed_in": "Raman", "gruneisen_parameter": 1.12, "slope_cm-1_per_GPa": 1.2, "kinetic_energy_and_motion": "Y 96%"}, {"frequency_cm-1": 182, "symmetry": "Ag", "allowed_in": "Raman", "gruneisen_parameter": 1.22, "slope_cm-1_per_GPa": 1.4, "kinetic_energy_and_motion": "Y 98%"}, {"frequency_cm-1": 191, "symmetry": "Au", "allowed_in": "infrared", "gruneisen_parameter": 1.37, "slope_cm-1_per_GPa": 1.7, "kinetic_energy_and_motion": "Y 76%"}, {"frequency_cm-1": 208, "symmetry": "Eg", "allowed_in": "Raman", "gruneisen_parameter": 1.1, "slope_cm-1_per_GPa": 1.5, "kinetic_energy_and_motion": "Y 91%"}, {"frequency_cm-1": 240, "symmetry": "Au", "allowed_in": "infrared", "gruneisen_parameter": 1.84, "slope_cm-1_per_GPa": 2.8, "kinetic_energy_and_motion": "Sc 75%, Y 19%"}, {"frequency_cm-1": 246, "symmetry": "Ag", "allowed_in": "Raman", "gruneisen_parameter": 1.1, "slope_cm-1_per_GPa": 1.7, "kinetic_energy_and_motion": "Y 94%"}, {"frequency_cm-1": 263, "symmetry": "Eg", "allowed_in": "Raman", "gruneisen_parameter": 1.33, "slope_cm-1_per_GPa": 2.2, "kinetic_energy_and_motion": "Y 57%, O 43%"}, {"frequency_cm-1": 276, "symmetry": "Eu", "allowed_in": "infrared", "gruneisen_parameter": 1.76, "slope_cm-1_per_GPa": 3.1, "kinetic_energy_and_motion": "O 52%, Y 25%, Sc 23%; stretches Y–O"}, {"frequency_cm-1": 281, "symmetry": "Eg", "allowed_in": "Raman", "gruneisen_parameter": 1.2, "slope_cm-1_per_GPa": 2.2, "kinetic_energy_and_motion": "O 56%, Y 44%"}, {"frequency_cm-1": 282, "symmetry": "Au", "allowed_in": "infrared", "gruneisen_parameter": 1.17, "slope_cm-1_per_GPa": 2.1, "kinetic_energy_and_motion": "O 65%, Y 33%"}, {"frequency_cm-1": 283, "symmetry": "Eu", "allowed_in": "infrared", "gruneisen_parameter": 2.01, "slope_cm-1_per_GPa": 3.6, "kinetic_energy_and_motion": "Sc 44%, O 34%, Y 21%"}, {"frequency_cm-1": 311, "symmetry": "Ag", "allowed_in": "Raman", "gruneisen_parameter": 1.23, "slope_cm-1_per_GPa": 2.5, "kinetic_energy_and_motion": "O 99%; stretches Y–O"}, {"frequency_cm-1": 313, "symmetry": "Eu", "allowed_in": "infrared", "gruneisen_parameter": 1.55, "slope_cm-1_per_GPa": 3.1, "kinetic_energy_and_motion": "O 70%, Y 21%"}, {"frequency_cm-1": 336, "symmetry": "Au", "allowed_in": "infrared", "gruneisen_parameter": 1.68, "slope_cm-1_per_GPa": 3.6, "kinetic_energy_and_motion": "O 73%, Sc 25%"}, {"frequency_cm-1": 336, "symmetry": "Eu", "allowed_in": "infrared", "gruneisen_parameter": 1.79, "slope_cm-1_per_GPa": 3.9, "kinetic_energy_and_motion": "O 47%, Sc 42%; stretches Sc–O and Y–O"}, {"frequency_cm-1": 340, "symmetry": "Eg", "allowed_in": "Raman", "gruneisen_parameter": 1.62, "slope_cm-1_per_GPa": 3.5, "kinetic_energy_and_motion": "O 95%"}, {"frequency_cm-1": 355, "symmetry": "Au", "allowed_in": "infrared", "gruneisen_parameter": 1.94, "slope_cm-1_per_GPa": 4.4, "kinetic_energy_and_motion": "O 89%; stretches Y–O"}, {"frequency_cm-1": 361, "symmetry": "Au", "allowed_in": "infrared", "gruneisen_parameter": 2.11, "slope_cm-1_per_GPa": 4.9, "kinetic_energy_and_motion": "O 64%, Sc 29%; stretches Y–O"}, {"frequency_cm-1": 375, "symmetry": "Eu", "allowed_in": "infrared", "gruneisen_parameter": 1.03, "slope_cm-1_per_GPa": 2.5, "kinetic_energy_and_motion": "O 81%"}, {"frequency_cm-1": 379, "symmetry": "Ag", "allowed_in": "Raman", "gruneisen_parameter": 1.59, "slope_cm-1_per_GPa": 3.9, "kinetic_energy_and_motion": "O 98%; stretches Y–O"}, {"frequency_cm-1": 380, "symmetry": "Eg", "allowed_in": "Raman", "gruneisen_parameter": 1.39, "slope_cm-1_per_GPa": 3.4, "kinetic_energy_and_motion": "O 97%; stretches Y–O"}, {"frequency_cm-1": 390, "symmetry": "Ag", "allowed_in": "Raman", "gruneisen_parameter": 0.9, "slope_cm-1_per_GPa": 2.3, "kinetic_energy_and_motion": "O 95%"}, {"frequency_cm-1": 399, "symmetry": "Au", "allowed_in": "infrared", "gruneisen_parameter": 1.73, "slope_cm-1_per_GPa": 4.4, "kinetic_energy_and_motion": "O 76%; stretches Sc–O and Y–O"}, {"frequency_cm-1": 403, "symmetry": "Eu", "allowed_in": "infrared", "gruneisen_parameter": 1.9, "slope_cm-1_per_GPa": 4.9, "kinetic_energy_and_motion": "O 77%, Sc 20%; stretches Y–O"}, {"frequency_cm-1": 408, "symmetry": "Ag", "allowed_in": "Raman", "gruneisen_parameter": 1.58, "slope_cm-1_per_GPa": 4.2, "kinetic_energy_and_motion": "O 99%; stretches Y–O"}, {"frequency_cm-1": 452, "symmetry": "Eg", "allowed_in": "Raman", "gruneisen_parameter": 1.67, "slope_cm-1_per_GPa": 4.8, "kinetic_energy_and_motion": "O 98%; stretches Y–O"}, {"frequency_cm-1": 464, "symmetry": "Au", "allowed_in": "infrared", "gruneisen_parameter": 1.27, "slope_cm-1_per_GPa": 3.8, "kinetic_energy_and_motion": "O 85%; stretches Y–O"}, {"frequency_cm-1": 473, "symmetry": "Eu", "allowed_in": "infrared", "gruneisen_parameter": 1.79, "slope_cm-1_per_GPa": 5.4, "kinetic_energy_and_motion": "O 96%; stretches Y–O and Sc–O"}, {"frequency_cm-1": 490, "symmetry": "Eg", "allowed_in": "Raman", "gruneisen_parameter": 1.52, "slope_cm-1_per_GPa": 4.8, "kinetic_energy_and_motion": "O 100%; stretches Y–O"}, {"frequency_cm-1": 549, "symmetry": "Au", "allowed_in": "infrared", "gruneisen_parameter": 1.16, "slope_cm-1_per_GPa": 4.1, "kinetic_energy_and_motion": "O 96%; stretches Y–O"}, {"frequency_cm-1": 573, "symmetry": "Eg", "allowed_in": "Raman", "gruneisen_parameter": 1.3, "slope_cm-1_per_GPa": 4.8, "kinetic_energy_and_motion": "O 98%; stretches Y–O"}, {"frequency_cm-1": 577, "symmetry": "Eu", "allowed_in": "infrared", "gruneisen_parameter": 1.24, "slope_cm-1_per_GPa": 4.6, "kinetic_energy_and_motion": "O 94%; stretches Y–O"}, {"frequency_cm-1": 604, "symmetry": "Ag", "allowed_in": "Raman", "gruneisen_parameter": 1.35, "slope_cm-1_per_GPa": 5.2, "kinetic_energy_and_motion": "O 98%"}, {"frequency_cm-1": 636, "symmetry": "Ag", "allowed_in": "Raman", "gruneisen_parameter": 1.26, "slope_cm-1_per_GPa": 5.2, "kinetic_energy_and_motion": "O 99%"}], "bulk_modulus_GPa": 156, "percent_change_of_axes_for_1_percent_of_volume": {"a": 0.3, "c": 0.4}}, "ground_state": {"method": "r²SCAN", "program": "dft", "energy_above_hull_meV_per_atom": 0, "magnetic_order": "none"}, "notes_on_the_results": {"notes": ["A separate calculation of its harmonic spectrum, by frozen waves, found no imaginary mode at its own wavevectors."]}, "run_times": {"this_property": ["r²SCAN relaxation in a fixed cell, 5 runs (20 atoms, 128 k-points): from 7 s (1 step) to 14 s (4 steps) on 16 vCPUs (AMD EPYC), summing to 54 s.", "r²SCAN DFPT Γ-point phonons with their ground state, 3 runs (20 atoms, 54 k-points): 28 to 31 s each on 16 vCPUs (AMD EPYC), summing to 89 s.", "Together these used 38 vCPU-minutes."]}}